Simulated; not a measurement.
{"formula": "Ba2AsSe5", "space_group": "Cm", "property": "Bader charges", "method": {"name": "r²SCAN+rVV10, with Bader's analysis of the density", "program": "our DFT code", "known_error": "In our tests on over 100 crystals, our DFT code's and VASP's mean charges of an element differed by 0.01 e in the median, and by about 0.3 e at most, in perchlorates, where our DFT code's match a calculation with all the electrons."}, "notes": ["Sites are numbered by element in the order of the structure's list, and are given only where an element's atoms differ by 0.05 e or more.", "A Bader charge is not an oxidation state: in a salt it's usually smaller, and in an alloy it also counts how the atoms share the space.", "Our own script averages the atoms' charges, and gives any maximum of the density on a bond between two like atoms of a non-metal or metalloid to those atoms.", "Electrons between the atoms, as in an electride, count as an atom's unless the density has a maximum there."], "structure": {"cell": {"a": 8.379, "b": 10.774, "c": 6.746, "beta": 127.98}, "sites": [["Ba", "4b", 0, 0.244, 0], ["As", "2a", 0.1052, 0, 0.5666], ["Se", "2a", 0.2751, 0, 0.0063], ["Se", "2a", 0.4238, 0, 0.5647], ["Se", "2a", 0.7266, 0, 0.9807], ["Se", "4b", 0.4867, 0.2752, 0.5018]], "relaxed_in": "r²SCAN+rVV10", "starting_structure": "a calculated one from the Alexandria database"}, "values": {"mean_charges_e": {"Ba": 1.47, "As": 0.41, "Se": -0.67}, "charges_of_unlike_sites_e": {"Se1": -0.79, "Se2": -0.21, "Se3": -0.65, "Se4": -0.84}, "mean_basin_volumes_Å3": {"Ba": 27.5, "As": 21.3, "Se": 32.4}}, "ground_state": {"method": "r²SCAN+rVV10", "program": "our DFT code", "energy_above_hull_meV_per_atom": 120, "magnetic_order": "none"}, "run_times": {"this_property": ["Our DFT code, r²SCAN+rVV10 single point with Bader charges (8 atoms, 384 k-points): 19 s on 16 vCPUs (AMD EPYC)."]}}